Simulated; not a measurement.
{"material": "amorphous Si₆₉Zr₁₆Al₁₅ oxide", "nominal_atomic_percent": {"Al": 5.13, "O": 65.81, "Si": 23.59, "Zr": 5.47}, "how_its_cells_were_made": "The learned potential PET-MAD-S 1.6 cooled 6 melts of about 100 atoms (starting temperature 4000 to 4500 K) at 87 to 98 K/ps, with its pressure corrected to DFT's, to 45% of their starting temperature, and then to 300 K in a few ps. VASP, in r²SCAN+rVV10 without spin, then relaxed each glass's atoms and volume at 0 K. Springs kept the hot anions from pairing. So fast a quench leaves more disorder than a real glass has, and the composition may really crystallise or unmix.", "cell": "Number 4 of 6. One cell's values scatter about the glass's.", "atoms_in_the_cell": {"Al": 4, "O": 66, "Si": 24, "Zr": 6}, "structure": {"method": "A learned potential's quench, last relaxed in r²SCAN+rVV10 by our DFT code.", "cubic_cell_side_angstrom": 11.171, "positions_angstrom": {"Al": [[6.47, 5.74, 2.68], [7.53, 10.4, 1.72], [8.87, 9.62, 10.36], [2.05, 7.61, 9.23]], "O": [[8.74, 2.07, 9.67], [5.07, 6.73, 2.72], [9.92, 8.54, 6.2], [0.53, 5.1, 1.4], [2.63, 3.08, 9.58], [1.66, 4.3, 6.55], [7.87, 6.66, 2.14], [6.6, 5.37, 4.48], [3.13, 1.72, 3.79], [10.27, 4.36, 5.85], [6.64, 4.05, 2.13], [10.62, 3.35, 8.14], [9.2, 2.29, 1.05], [9.29, 3.87, 2.96], [1.77, 6.3, 4.75], [7.83, 2.72, 4.67], [4.07, 10.43, 3.62], [1.67, 7.28, 2.13], [10.36, 7.29, 1.17], [9.81, 11.13, 10.64], [4.92, 9.9, 9.94], [3.38, 7.1, 8.23], [0.23, 11.12, 7.31], [1.72, 3.86, 3.99], [3.63, 9.07, 6.42], [1.42, 0.74, 9.86], [9.28, 6.6, 4.53], [7.5, 0.59, 0.55], [3.93, 8.21, 0.53], [7.48, 9.7, 9.41], [1.01, 8.48, 8.09], [1.27, 6.88, 10.64], [8.54, 9.12, 0.92], [1.69, 10.42, 5.18], [5.92, 4.79, 6.85], [4.78, 1.25, 1.92], [0.59, 1.95, 2.8], [7.8, 0.17, 5.47], [4.91, 6.98, 5.9], [5.95, 1.34, 3.95], [10.35, 0.01, 4.84], [4.56, 1.5, 10.49], [3.94, 4.72, 5.11], [8.82, 9.2, 4.0], [3.36, 10.7, 0.72], [5.83, 10.87, 7.73], [8.25, 7.05, 10.76], [5.95, 1.87, 6.48], [8.36, 0.28, 2.95], [8.59, 6.69, 8.22], [10.17, 8.94, 9.46], [1.02, 1.72, 5.42], [2.88, 8.52, 4.01], [0.22, 2.86, 10.93], [6.65, 5.4, 9.39], [9.14, 4.71, 9.93], [3.79, 1.41, 7.96], [2.33, 9.29, 9.92], [5.29, 3.33, 8.89], [6.11, 9.57, 2.15], [0.12, 5.88, 7.82], [4.1, 0.19, 5.7], [5.69, 8.31, 7.98], [7.91, 3.65, 7.89], [0.14, 8.22, 4.0], [2.46, 2.01, 0.76]], "Si": [[1.62, 2.25, 4.0], [6.42, 4.26, 8.26], [1.58, 7.56, 3.74], [4.06, 2.38, 9.23], [4.45, 0.86, 3.48], [9.19, 3.43, 8.92], [0.52, 0.21, 5.74], [8.76, 7.44, 1.08], [3.24, 9.95, 5.09], [8.88, 10.79, 4.37], [8.85, 1.21, 11.02], [3.79, 1.09, 0.67], [1.61, 2.19, 10.52], [6.92, 1.52, 5.27], [5.32, 5.47, 5.54], [0.7, 6.64, 0.95], [0.13, 4.45, 7.11], [4.36, 7.83, 7.17], [3.66, 9.52, 10.82], [9.84, 8.1, 4.66], [8.15, 5.98, 9.57], [6.02, 9.66, 8.78], [4.87, 0.74, 7.0], [2.31, 4.83, 5.14]], "Zr": [[8.77, 4.72, 4.7], [0.58, 10.3, 9.07], [10.33, 7.61, 7.85], [7.68, 2.51, 2.49], [4.48, 8.53, 2.4], [10.94, 3.34, 1.66]]}}, "density": {"method": "The volume that VASP's r²SCAN+rVV10 gave after the learned potential's quench.", "known_error": "It was 4% from the measured density (root mean square) in 45 oxide glasses and dense films.", "g_per_cm3": 2.84}, "thermal_conductivity": {"method": "Calculated by the harmonic theory of Allen and Feldman, in r²SCAN+rVV10 without spin, by our plane-wave PAW DFT code. That relaxed the cell's atoms again at its volume, to 0.003 eV/Å, and found its force constants by perturbation theory, at 500 eV and Γ. They were interpolated to 4×4×4 wavevectors, with the long-ranged forces of the Born charges. A mode's diffusivity sums its couplings to the others by the heat flux, and we gave that sum's delta function a Gaussian's standard deviation of 1.4 meV, which is four spacings of the lower half of the modes. The modes have Bose–Einstein statistics, and the structure is frozen at every temperature. Anharmonicity, the long free paths of sound waves, any electrons' heat and a film's interfaces are left out.", "known_error": "It usually reads low, and it failed its check on films. For about 55 bulk oxide glasses at room temperature, it gave a median 0.8 of the measured value, and 0.65 to 1.1 for eight in ten. About a quarter of those were measured as diffusivities, which we multiplied by our own heat capacities. For 19 oxide and nitride films the median was 0.8 too, but that range was 0.5 to 1.6, and it predicted the changes between one laboratory's films no better than assuming none. In–Zn and In–Ga–Zn oxides read 0.45 to 0.75, and no oxide of Hf or Zr could be checked. Other temperatures are nearly unchecked, and the cold values can be much lower still, as Si₃N₄'s was at 100 K.", "at_300_k_w_per_m_k": 0.874, "along_x_y_and_z_at_300_k_w_per_m_k": [0.868, 0.861, 0.893], "by_temperature_w_per_m_k": {"100 K": 0.453, "150 K": 0.616, "200 K": 0.73, "250 K": 0.812, "300 K": 0.874, "400 K": 0.959, "500 K": 1.01, "600 K": 1.05}}, "dielectric_response": {"method": "Perturbation theory in r²SCAN+rVV10 by our DFT code, on a shifted 2×2×2 mesh, with the ions' part from the harmonic modes at Γ. One soft mode can dominate that part in a cell.", "known_error": "These weren't themselves checked against measurements. In 356 oxide cells both constants were a median 2% above those of a method in VASP, whose static constant erred by about 25% against measured oxides. That one was 1.6 to 1.8 times too high for five of nine films with much La or Zr, and only 0.4 to 0.6 of the four highest measured constants, those of Nb₂O₅, SrTa₂O₆, LaLuO₃ and a bismuth borate.", "electronic_dielectric_constant": 2.57, "static_dielectric_constant": 7.01, "mean_born_charges_e": {"Al": 2.84, "O": -1.79, "Si": 3.38, "Zr": 4.3}}, "run_times": ["r²SCAN+rVV10 relaxation, perturbation theory with a field and Allen–Feldman sums in our DFT code (100 atoms): 485 s on 16 vCPUs (AMD EPYC)."]}